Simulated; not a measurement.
{"formula": "Cu15Si4", "space_group": "I-43d", "property": "Raman spectrum", "method": {"name": "harmonic modes at Γ, from force constants by perturbation theory in r²SCAN", "program": "The DFT code, with our own scripts for the modes and their symmetries", "known_error": "In our tests on 8 metals, half of 23 measured Raman lines were met within 2.1%, but three were 13 to 15% off."}, "notes": ["Only a few kinds of bond are examined in naming a mode's motion, so it may also stretch others.", "The lines' areas aren't calculated.", "The k-points can move a metal's low modes far: in our tests a denser mesh raised one by half in one metal, and made a large imaginary one real in another."], "caution": "Some of these results are doubtful; see the notes after them.", "values": {"lines_allowed_by_symmetry": 27, "strongest_line_cm-1": null, "strongest_line_percent_of_area": null, "strongest_line_efficiency_1e-9_per_cm_per_sr": null, "total_efficiency_1e-9_per_cm_per_sr": null, "lines": [{"frequency_cm-1": 45, "symmetry": "T2", "kinetic_energy_and_motion": "Cu 97%"}, {"frequency_cm-1": 78, "symmetry": "T2", "kinetic_energy_and_motion": "Cu 99%"}, {"frequency_cm-1": 89, "symmetry": "T2", "kinetic_energy_and_motion": "Cu 99%"}, {"frequency_cm-1": 98, "symmetry": "E", "kinetic_energy_and_motion": "Cu 99%"}, {"frequency_cm-1": 102, "symmetry": "E", "kinetic_energy_and_motion": "Cu 100%"}, {"frequency_cm-1": 117, "symmetry": "T2", "kinetic_energy_and_motion": "Cu 93%"}, {"frequency_cm-1": 120, "symmetry": "A1", "kinetic_energy_and_motion": "Cu 98%"}, {"frequency_cm-1": 137, "symmetry": "E", "kinetic_energy_and_motion": "Cu 94%"}, {"frequency_cm-1": 143, "symmetry": "A1", "kinetic_energy_and_motion": "Cu 80%, Si 20%"}, {"frequency_cm-1": 143, "symmetry": "T2", "kinetic_energy_and_motion": "Cu 99%"}, {"frequency_cm-1": 158, "symmetry": "E", "kinetic_energy_and_motion": "Cu 91%"}, {"frequency_cm-1": 160, "symmetry": "T2", "kinetic_energy_and_motion": "Cu 96%"}, {"frequency_cm-1": 177, "symmetry": "T2", "kinetic_energy_and_motion": "Cu 94%"}, {"frequency_cm-1": 181, "symmetry": "E", "kinetic_energy_and_motion": "Cu 95%"}, {"frequency_cm-1": 197, "symmetry": "T2", "kinetic_energy_and_motion": "Cu 85%"}, {"frequency_cm-1": 199, "symmetry": "E", "kinetic_energy_and_motion": "Cu 96%"}, {"frequency_cm-1": 206, "symmetry": "T2", "kinetic_energy_and_motion": "Cu 98%"}, {"frequency_cm-1": 230, "symmetry": "T2", "kinetic_energy_and_motion": "Cu 75%, Si 25%"}, {"frequency_cm-1": 235, "symmetry": "T2", "kinetic_energy_and_motion": "Cu 96%"}, {"frequency_cm-1": 235, "symmetry": "E", "kinetic_energy_and_motion": "Cu 95%"}, {"frequency_cm-1": 255, "symmetry": "A1", "kinetic_energy_and_motion": "Cu 100%"}, {"frequency_cm-1": 288, "symmetry": "T2", "kinetic_energy_and_motion": "Si 73%, Cu 27%; stretches Cu–Si"}, {"frequency_cm-1": 290, "symmetry": "A1", "kinetic_energy_and_motion": "Si 78%, Cu 22%; stretches Cu–Si"}, {"frequency_cm-1": 306, "symmetry": "T2", "kinetic_energy_and_motion": "Si 79%, Cu 21%; stretches Cu–Si"}, {"frequency_cm-1": 321, "symmetry": "E", "kinetic_energy_and_motion": "Si 76%, Cu 24%; stretches Cu–Si"}, {"frequency_cm-1": 323, "symmetry": "T2", "kinetic_energy_and_motion": "Si 67%, Cu 33%; stretches Cu–Si"}, {"frequency_cm-1": 328, "symmetry": "E", "kinetic_energy_and_motion": "Si 93%; stretches Cu–Si"}], "optical_modes_by_where_symmetry_allows_them": {"Raman": "4A1 + 9E", "Raman and infrared": "14T2", "neither Raman nor infrared": "5A2 + 14T1"}}, "structure": {"cell": {"a": 9.613}, "sites": [["Cu", "12a", 0.375, 0, 0.25], ["Cu", "48e", 0.0388, 0.3874, 0.1626], ["Si", "16c", 0.2059, 0.2059, 0.2059]], "relaxed_in": "r²SCAN", "starting_structure": "a measured one from the Crystallography Open Database"}, "ground_state": {"method": "r²SCAN", "program": "dft", "energy_above_hull_meV_per_atom": 2, "magnetic_order": "none"}, "notes_on_the_results": {"notes": ["In r²SCAN the crystal has no gap, so any laser would be in resonance.", "A separate calculation of its harmonic spectrum, by frozen waves, found no imaginary mode at its own wavevectors."]}, "run_times": {"this_property": ["r²SCAN DFPT Γ-point phonons with their ground state (38 atoms, 6×6×6 k-mesh): 2.8 h on 32 vCPUs (Intel Xeon)."]}}